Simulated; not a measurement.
{"formula": "TlSrO2Cl", "space_group": "P2_1/m", "property": "orbital make-up of the electronic states", "method": {"name": "r²SCAN, with Löwdin's projections of the states", "program": "our DFT code", "known_error": "In our tests on 61 crystals, our DFT code and VASP agreed within 0.05 eV on a centre and 1 point on a share nine times in ten, but another choice of orbitals often changes a share by 10 to 60% of itself, and typically moves a centre by 0.1 eV, or by 0.3 for an early metal's d and 0.7 for a metal's p."}, "notes": ["Our DFT code projects the states on free atoms' orbitals, made orthogonal by Löwdin's method, and our own script averages over energy, so counts and shares are approximate.", "A shell's centre is the mean energy of the middle 80% of its filled states, over all its element's atoms, and its marks are the means around their 10% and 90% points. Its count includes its share of the bonds, so a formally empty shell has one too.", "What a shell has below the lowest energy that is counted, as in the 2s bands of N, O and F, is left out, so its count can be short.", "Energies are from the valence-band top, and states are counted down to −12 eV, or −17 for Tl 6s. A shell may have gaps between its marks, so its centre is a mean and needn't be a level. Weight in a distant band can pull a mark far out, and the centre too.", "The shares of the highest filled and the lowest empty state are means over any states that are degenerate with them. Those within 0.3 eV can differ, since a flatter band nearby can outweigh that state.", "The rest of the states lies in shells that aren't named, such as most elements' outer s, or in no orbital, as between the atoms. At the lowest empty state it is so large that the named shells are a poor description. Most metals' empty p shells aren't projected on, so their neighbours' counts and shares take in part of that weight.", "The empty d shell of Sr is projected on for the shares, and not for the counts.", "The d shell of Sr is wide enough to take in part of the neighbours' states, so its weight in the filled states can be too high.", "These states are calculated without spin–orbit coupling, which would split Tl 6p.", "The remaining notes are on the crystal's structure and ground state.", "The gap in r²SCAN is typically 20 to 30% too narrow, by our tests."], "caution": "The crystal's structure or ground state is in some doubt; see the notes after the results.", "structure": {"cell": {"a": 6.684, "b": 4.311, "c": 8.238, "beta": 95.95}, "sites": [["Tl", "2e", 0.059, 0.25, 0.1475], ["Sr", "2e", 0.2202, 0.25, 0.6154], ["Cl", "2e", 0.4568, 0.25, 0.3068], ["O", "2e", 0.0949, 0.25, 0.9029], ["O", "2e", 0.9695, 0.25, 0.3743]], "relaxed_in": "r²SCAN", "starting_structure": "a calculated one from the Alexandria database"}, "values": {"filled_shells": {"Tl 6s": {"electrons_per_atom": 0.9, "centre_eV": -4.75, "lower_mark_eV": -5.6, "upper_mark_eV": -3.4}, "Tl 6p": {"electrons_per_atom": 0.7, "centre_eV": -2.27, "lower_mark_eV": -3.9, "upper_mark_eV": -1.0}, "Cl 3p": {"electrons_per_atom": 5.7, "centre_eV": -1.9, "lower_mark_eV": -2.7, "upper_mark_eV": -1.2}, "O 2p": {"electrons_per_atom": 5.0, "centre_eV": -1.33, "lower_mark_eV": -3.9, "upper_mark_eV": -0.2}}, "shares_within_0.3_eV_of_the_valence_band_top_percent": {"O 2p": 85, "Cl 3p": 5, "Sr 4d": 2, "Tl 6s": 2, "Tl 6p": 1, "the rest": 6}, "shares_within_0.3_eV_of_the_conduction_band_bottom_percent": {"O 2p": 36, "Tl 6s": 24, "Tl 6p": 2, "Cl 3p": 2, "Sr 4d": 1, "the rest": 35}, "shares_of_the_highest_filled_state_percent": {"O 2p": 83, "Cl 3p": 5, "Tl 6s": 2, "Tl 6p": 2, "Sr 4d": 2, "the rest": 6}, "shares_of_the_lowest_empty_state_percent": {"O 2p": 34, "Tl 6s": 22, "Tl 6p": 1, "Cl 3p": 1, "the rest": 42}}, "ground_state": {"method": "r²SCAN", "program": "our DFT code", "energy_above_hull_meV_per_atom": 61, "magnetic_order": "none"}, "notes_on_the_results": {"notes": ["The remaining notes are on the crystal's structure and ground state.", "Another structure of this formula, one from our own calculations in space group C2/m, lies 50 meV per atom below the crystal."]}, "run_times": {"this_property": ["Our DFT code, r²SCAN single point with density of states, 2 runs (10 atoms, 72 k-points, 819-point k-mesh for the density of states): 27 to 31 s each on 16 vCPUs (Intel Xeon).", "Of these, the runs added for the analysis of the shells (methods run: r²SCAN) used 8.3 vCPU-minutes.", "Of these, the runs added for the analysis of the band edges (methods run: r²SCAN) used 7.2 vCPU-minutes.", "A calculation may also rest on runs that weren't added for it."]}}